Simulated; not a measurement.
{"formula": "Bi4Te3Se3", "space_group": "R3m", "property": "spin–orbit splittings at the band edges", "method": {"name": "r²SCAN with spin–orbit coupling", "program": "dft", "known_error": "In our tests on 11 semiconductors with no atom heavier than tellurium, r²SCAN's split-off energies were typically 5% under the measured ones (in Carrier and Wei, arXiv:cond-mat/0403409), while its gaps are usually too narrow, and its spin splittings have had only one test against measurement (Sakano et al., arXiv:1205.3005)."}, "notes": ["The bands, and so the gap, were made self-consistent with spin–orbit coupling, with no atom moved.", "Coordinates of k are in the reciprocal axes of the conventional cell.", "The remaining notes are on the crystal's structure and ground state.", "The ground state's two gaps alone don't show whether spin–orbit coupling has inverted the bands.", "Without spin–orbit coupling, the gap in r²SCAN+rVV10 of a compound of Pb, Bi or Po can be far wider than the real one, as it is in PbTe and Bi₂Te₃.", "With spin–orbit coupling a gap in r²SCAN+rVV10 is usually too narrow, unless the bands are inverted, so it needn't be nearer the real one than the gap without."], "caution": "Some of these results are doubtful; see the notes after them.", "structure": {"cell": {"a": 4.264, "c": 60.932}, "sites": [["Bi", "3a", 0, 0, 0], ["Bi", "3a", 0, 0, 0.1012], ["Bi", "3a", 0, 0, 0.4961], ["Bi", "3a", 0, 0, 0.6054], ["Te", "3a", 0, 0, 0.1919], ["Te", "3a", 0, 0, 0.6957], ["Te", "3a", 0, 0, 0.9095], ["Se", "3a", 0, 0, 0.3024], ["Se", "3a", 0, 0, 0.4101], ["Se", "3a", 0, 0, 0.7985]], "relaxed_in": "r²SCAN+rVV10", "starting_structure": "a calculated one from the Materials Project"}, "values": {"r²SCAN_gap_without_the_coupling_eV": 0.48, "r²SCAN_gap_with_the_coupling_eV": 0.15, "valence_top_at": "near k = (0.05, 0, 1.08)", "conduction_bottom_at": "near k = (0.02, 0, 0.26)", "valence_spin_splitting_meV": 22, "conduction_spin_splitting_meV": 130, "conduction_spin_splitting_coefficient_α_eV_Å": 1.8}, "ground_state": {"method": "r²SCAN+rVV10", "program": "dft", "energy_above_hull_meV_per_atom": 1, "magnetic_order": "none"}, "notes_on_the_results": {"notes": ["In so narrow a gap the coupling may have inverted the bands, which this calculation doesn't check.", "Without the coupling, neither edge is a threefold level that lies clear of the other bands, so no split-off energy is given.", "Spins at the valence edge: the band's two branches lie 22 meV apart. The edge lies 0.099 Å⁻¹ from the zone-boundary point k = (0, 0, 1.5), where time reversal makes them meet, and 112 meV higher than the band there. That is more than the splitting, so the edge has been moved by something else, and no linear coefficient describes it. Close to that point the band's branches part by 2αk, with α of 0.61 eV Å across [0 0 1] and next to nothing along it, which doesn't count as the edge's.", "Spins at the conduction edge: the band's two branches lie 131 meV apart. The edge lies 0.050 Å⁻¹ from Γ, where time reversal makes them meet, and 35 meV lower than the band there. Near Γ they part by 2αk, with a linear coefficient α of 1.75 eV Å across [0 0 1] and next to nothing along it. The spins circle round the point at right angles to k, in Rashba's pattern. Their component along any one axis makes up at most 50% of their squared length, with each direction of k weighted by its splitting squared. By the same measure, Rashba's pattern makes up 100%."]}, "run_times": {"this_property": ["r²SCAN single point, 2 runs (10 atoms): 17 s (169 k-points) and 19 s (49 k-points) on 4 vCPUs.", "r²SCAN single point with band energies, 2 runs (10 atoms, 100 k-points): 13 s (bands at 7 k-points) and 29 s (bands at 55 k-points) on 4 vCPUs (AMD EPYC).", "r²SCAN+SOC single point with band energies (10 atoms, 49 k-points, with a search for the band edges over many further k-points): 47 s on 16 vCPUs (AMD EPYC).", "Together these used 18 vCPU-minutes."]}}